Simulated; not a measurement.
{"formula": "La3BiO4Se3", "space_group": "Amm2", "property": "shifts of the vibrations at Γ with pressure", "method": {"name": "harmonic modes at Γ, from force constants by perturbation theory in r²SCAN, in cells with 2% less and more volume, with the shape and atoms relaxed", "program": "The DFT code, with our own scripts for the modes and their slopes", "known_error": "In our tests on 14 insulators without moments, half of 62 measured slopes, all under 10 cm⁻¹ per GPa, were met within 0.4, and nine in ten within 1.1."}, "notes": ["A Grüneisen parameter is −d ln ν/d ln V, and a slope is that times the frequency over the bulk modulus, both at zero pressure and 0 K.", "Under 50 cm⁻¹ neither a Grüneisen parameter nor a slope counts as a value, since a small error in the forces can change them much.", "In our tests, two codes' Grüneisen parameters differed by up to 0.15 for lines above 170 cm⁻¹, and mostly by up to 0.4 for those from 90 to 150, and none under 90 was compared. For a line near 90 cm⁻¹ that pressure softens fast, they were −5.9 and −4.4.", "Polar modes are taken at their transverse frequencies.", "Wavevectors q are in the reciprocal axes of the conventional cell.", "The vibrations are calculated without spin–orbit coupling, which can shift them with such heavy atoms.", "The remaining notes are on the crystal's structure and ground state.", "Without spin–orbit coupling, the gap in r²SCAN of a compound of Pb, Bi or Po can be far wider than the real one, as it is in PbTe and Bi₂Te₃.", "With spin–orbit coupling a gap in r²SCAN is usually too narrow, so it needn't be nearer the real one than the gap without."], "caution": "Some of these results are doubtful; see the notes after them.", "values": {"highest_mode_slope_cm-1_per_GPa": 6.5, "highest_mode_gruneisen_parameter": 1.2, "least_gruneisen_parameter_of_modes_from_50_cm-1": 0.18, "modes": [{"frequency_cm-1": 30, "symmetry": "B1", "allowed_in": "Raman and infrared", "gruneisen_parameter": null, "slope_cm-1_per_GPa": null, "kinetic_energy_and_motion": "Se 70%, La 20%"}, {"frequency_cm-1": 38, "symmetry": "B2", "allowed_in": "Raman and infrared", "gruneisen_parameter": null, "slope_cm-1_per_GPa": null, "kinetic_energy_and_motion": "Bi 75%"}, {"frequency_cm-1": 73, "symmetry": "B1", "allowed_in": "Raman and infrared", "gruneisen_parameter": 1.8, "slope_cm-1_per_GPa": 1.6, "kinetic_energy_and_motion": "La 46%, Se 27%, Bi 22%"}, {"frequency_cm-1": 77, "symmetry": "B2", "allowed_in": "Raman and infrared", "gruneisen_parameter": 3.1, "slope_cm-1_per_GPa": 3.0, "kinetic_energy_and_motion": "Se 83%"}, {"frequency_cm-1": 85, "symmetry": "A1", "allowed_in": "Raman and infrared", "gruneisen_parameter": 1.3, "slope_cm-1_per_GPa": 1.3, "kinetic_energy_and_motion": "Bi 44%, La 35%, Se 16%"}, {"frequency_cm-1": 89, "symmetry": "A2", "allowed_in": "Raman", "gruneisen_parameter": 1.6, "slope_cm-1_per_GPa": 1.7, "kinetic_energy_and_motion": "La 61%, Se 38%"}, {"frequency_cm-1": 103, "symmetry": "B2", "allowed_in": "Raman and infrared", "gruneisen_parameter": 3.5, "slope_cm-1_per_GPa": 4.5, "kinetic_energy_and_motion": "Se 64%, La 34%"}, {"frequency_cm-1": 104, "symmetry": "B1", "allowed_in": "Raman and infrared", "gruneisen_parameter": 2.1, "slope_cm-1_per_GPa": 2.6, "kinetic_energy_and_motion": "La 80%"}, {"frequency_cm-1": 108, "symmetry": "A1", "allowed_in": "Raman and infrared", "gruneisen_parameter": 2.6, "slope_cm-1_per_GPa": 3.5, "kinetic_energy_and_motion": "Se 81%"}, {"frequency_cm-1": 116, "symmetry": "B1", "allowed_in": "Raman and infrared", "gruneisen_parameter": 1.9, "slope_cm-1_per_GPa": 2.6, "kinetic_energy_and_motion": "Se 77%"}, {"frequency_cm-1": 122, "symmetry": "B2", "allowed_in": "Raman and infrared", "gruneisen_parameter": 1.6, "slope_cm-1_per_GPa": 2.4, "kinetic_energy_and_motion": "La 87%"}, {"frequency_cm-1": 126, "symmetry": "A1", "allowed_in": "Raman and infrared", "gruneisen_parameter": 2.6, "slope_cm-1_per_GPa": 4.0, "kinetic_energy_and_motion": "Se 72%, La 27%"}, {"frequency_cm-1": 128, "symmetry": "A2", "allowed_in": "Raman", "gruneisen_parameter": 2.2, "slope_cm-1_per_GPa": 3.5, "kinetic_energy_and_motion": "Se 62%, La 38%"}, {"frequency_cm-1": 139, "symmetry": "B1", "allowed_in": "Raman and infrared", "gruneisen_parameter": 1.6, "slope_cm-1_per_GPa": 2.8, "kinetic_energy_and_motion": "Se 73%, La 15%"}, {"frequency_cm-1": 162, "symmetry": "B1", "allowed_in": "Raman and infrared", "gruneisen_parameter": 1.7, "slope_cm-1_per_GPa": 3.5, "kinetic_energy_and_motion": "La 71%, Bi 15%"}, {"frequency_cm-1": 170, "symmetry": "A1", "allowed_in": "Raman and infrared", "gruneisen_parameter": 1.67, "slope_cm-1_per_GPa": 3.5, "kinetic_energy_and_motion": "La 78%, Bi 16%"}, {"frequency_cm-1": 186, "symmetry": "A1", "allowed_in": "Raman and infrared", "gruneisen_parameter": 1.11, "slope_cm-1_per_GPa": 2.5, "kinetic_energy_and_motion": "La 87%"}, {"frequency_cm-1": 204, "symmetry": "A1", "allowed_in": "Raman and infrared", "gruneisen_parameter": 0.18, "slope_cm-1_per_GPa": 0.5, "kinetic_energy_and_motion": "Se 92%"}, {"frequency_cm-1": 238, "symmetry": "B2", "allowed_in": "Raman and infrared", "gruneisen_parameter": 1.75, "slope_cm-1_per_GPa": 5.1, "kinetic_energy_and_motion": "O 91%; stretches Bi–O"}, {"frequency_cm-1": 256, "symmetry": "B1", "allowed_in": "Raman and infrared", "gruneisen_parameter": 2.54, "slope_cm-1_per_GPa": 8.0, "kinetic_energy_and_motion": "O 88%; stretches La–O"}, {"frequency_cm-1": 302, "symmetry": "A1", "allowed_in": "Raman and infrared", "gruneisen_parameter": 0.92, "slope_cm-1_per_GPa": 3.4, "kinetic_energy_and_motion": "O 99%; stretches La–O"}, {"frequency_cm-1": 302, "symmetry": "B1", "allowed_in": "Raman and infrared", "gruneisen_parameter": 0.94, "slope_cm-1_per_GPa": 3.5, "kinetic_energy_and_motion": "O 96%; stretches La–O"}, {"frequency_cm-1": 317, "symmetry": "A1", "allowed_in": "Raman and infrared", "gruneisen_parameter": 0.67, "slope_cm-1_per_GPa": 2.6, "kinetic_energy_and_motion": "O 96%"}, {"frequency_cm-1": 344, "symmetry": "B2", "allowed_in": "Raman and infrared", "gruneisen_parameter": 1.23, "slope_cm-1_per_GPa": 5.2, "kinetic_energy_and_motion": "O 96%; stretches La–O"}, {"frequency_cm-1": 356, "symmetry": "A2", "allowed_in": "Raman", "gruneisen_parameter": 1.18, "slope_cm-1_per_GPa": 5.1, "kinetic_energy_and_motion": "O 98%; stretches La–O"}, {"frequency_cm-1": 396, "symmetry": "B1", "allowed_in": "Raman and infrared", "gruneisen_parameter": 1.27, "slope_cm-1_per_GPa": 6.2, "kinetic_energy_and_motion": "O 100%; stretches La–O"}, {"frequency_cm-1": 402, "symmetry": "A1", "allowed_in": "Raman and infrared", "gruneisen_parameter": 0.82, "slope_cm-1_per_GPa": 4.0, "kinetic_energy_and_motion": "O 93%; stretches La–O"}, {"frequency_cm-1": 405, "symmetry": "B2", "allowed_in": "Raman and infrared", "gruneisen_parameter": 1.11, "slope_cm-1_per_GPa": 5.5, "kinetic_energy_and_motion": "O 99%; stretches La–O"}, {"frequency_cm-1": 437, "symmetry": "A1", "allowed_in": "Raman and infrared", "gruneisen_parameter": 1.04, "slope_cm-1_per_GPa": 5.6, "kinetic_energy_and_motion": "O 96%; stretches La–O and Bi–O"}, {"frequency_cm-1": 442, "symmetry": "B1", "allowed_in": "Raman and infrared", "gruneisen_parameter": 1.2, "slope_cm-1_per_GPa": 6.5, "kinetic_energy_and_motion": "O 97%; stretches La–O"}], "bulk_modulus_GPa": 82, "percent_change_of_axes_for_1_percent_of_volume": {"a": 0.36, "b": 0.22, "c": 0.42}}, "structure": {"cell": {"a": 8.495, "b": 4.069, "c": 13.265}, "sites": [["La", "2a", 0, 0, 0], ["La", "4c", 0.2378, 0, 0.3121], ["Bi", "2b", 0.5, 0, 0.9776], ["O", "2a", 0, 0, 0.4127], ["O", "2b", 0.5, 0, 0.3862], ["O", "4c", 0.2494, 0, 0.9084], ["Se", "2a", 0, 0, 0.6892], ["Se", "4c", 0.3534, 0, 0.6407]], "relaxed_in": "r²SCAN", "starting_structure": "a calculated one, made by putting other elements into a structure from the Materials Project or the Crystallography Open Database and relaxing it with the learned potential PET-OMat"}, "ground_state": {"method": "r²SCAN", "program": "dft", "energy_above_hull_meV_per_atom": 25, "magnetic_order": "none"}, "notes_on_the_results": {"notes": ["Its harmonic spectrum, by frozen waves, has a mode of 16i cm⁻¹ at the zone-boundary point q = (0, 0, 1), so the crystal may distort at 0 K, and all of this is for the undistorted structure."]}, "run_times": {"this_property": ["r²SCAN relaxation in a fixed cell, 6 runs (11 atoms, 162 k-points): from 13 s (2 steps) to 20 s (4 steps) on 16 vCPUs (AMD EPYC), summing to 1.7 min.", "r²SCAN DFPT Γ-point phonons with their ground state, 3 runs (11 atoms, 80 k-points): 56 to 70 s each on 16 vCPUs (Intel Xeon), summing to 3.1 min.", "Together these used 78 vCPU-minutes."]}}